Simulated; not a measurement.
{"material": "amorphous Si₇₇Mg₂₃ oxynitride with 32% N", "nominal_atomic_percent": {"Mg": 9.11, "N": 19.33, "O": 41.08, "Si": 30.48}, "how_its_cells_were_made": "The learned potential PET-MAD-S 1.6 cooled 6 melts of about 98 atoms (starting temperature 3600 to 4100 K) at 80 to 91 K/ps, with its pressure corrected to DFT's, to 45% of their starting temperature, and then to 300 K in a few ps. VASP, in r²SCAN+rVV10 without spin, then relaxed each glass's atoms and volume at 0 K. Springs kept the hot anions from pairing. So fast a quench leaves more disorder than a real glass has, and the composition may really crystallise or unmix.", "cell": "Number 4 of 6. One cell's values scatter about the glass's.", "atoms_in_the_cell": {"Mg": 9, "N": 18, "O": 40, "Si": 29}, "structure": {"method": "A learned potential's quench, last relaxed in r²SCAN+rVV10 by our DFT code.", "cubic_cell_side_angstrom": 10.513, "positions_angstrom": {"Mg": [[8.92, 3.82, 0.74], [5.9, 8.45, 9.37], [4.23, 6.77, 4.37], [10.17, 3.0, 3.7], [5.31, 1.3, 4.07], [2.53, 1.68, 5.87], [5.92, 9.19, 2.68], [9.53, 7.37, 5.05], [0.02, 0.29, 4.66]], "N": [[2.26, 10.2, 9.66], [7.92, 5.96, 4.96], [2.66, 8.01, 4.17], [2.37, 9.43, 2.11], [5.13, 3.24, 3.33], [10.21, 2.32, 1.79], [8.15, 8.35, 3.71], [7.22, 3.17, 6.26], [7.7, 9.44, 9.13], [1.14, 7.6, 9.86], [5.62, 2.27, 0.64], [1.43, 1.66, 7.62], [10.38, 9.38, 8.17], [10.18, 5.51, 0.89], [4.44, 2.58, 5.83], [9.06, 1.23, 7.8], [0.24, 10.27, 0.47], [8.18, 0.71, 0.69]], "O": [[5.47, 5.12, 5.5], [5.76, 7.12, 3.22], [8.76, 8.61, 1.07], [9.83, 3.43, 7.25], [5.54, 5.03, 1.26], [3.28, 4.88, 4.42], [0.46, 5.27, 8.75], [1.5, 2.83, 4.57], [4.49, 10.08, 3.83], [9.37, 1.88, 5.08], [3.48, 2.12, 9.46], [6.2, 9.2, 0.72], [8.03, 9.47, 6.62], [1.83, 4.0, 1.26], [0.34, 7.05, 6.76], [10.5, 9.11, 5.5], [2.2, 1.52, 1.17], [0.32, 2.66, 9.82], [5.82, 1.94, 8.31], [7.25, 5.62, 7.5], [2.33, 8.78, 7.01], [9.72, 10.35, 2.86], [4.94, 4.19, 9.33], [7.45, 3.09, 1.99], [6.17, 0.6, 5.98], [2.64, 6.26, 7.97], [3.83, 8.28, 9.07], [0.13, 7.88, 2.92], [5.31, 9.06, 7.44], [0.66, 4.93, 3.48], [7.83, 4.32, 9.8], [6.24, 6.48, 9.67], [2.04, 0.24, 4.61], [6.57, 0.64, 2.76], [3.66, 6.22, 10.4], [6.14, 8.24, 5.33], [8.91, 6.72, 9.3], [1.36, 4.86, 6.14], [2.08, 6.51, 1.97], [3.65, 0.37, 7.54]], "Si": [[7.65, 5.7, 9.06], [1.02, 5.3, 1.84], [4.63, 3.89, 4.75], [10.5, 2.24, 8.22], [3.69, 9.28, 7.75], [5.85, 2.13, 6.69], [1.78, 7.9, 2.74], [2.94, 9.67, 3.81], [7.72, 9.59, 0.25], [5.02, 2.58, 9.59], [8.76, 2.4, 6.52], [1.94, 10.47, 0.86], [0.7, 8.68, 6.84], [8.76, 10.05, 8.0], [9.71, 0.71, 1.42], [5.08, 5.47, 10.29], [0.72, 9.31, 9.62], [6.95, 1.52, 1.48], [9.27, 8.73, 2.61], [10.37, 6.29, 9.92], [1.07, 2.64, 0.81], [7.07, 4.96, 6.03], [5.8, 3.56, 1.87], [1.18, 5.79, 7.41], [7.03, 7.24, 4.23], [1.74, 4.39, 4.65], [6.45, 9.49, 6.3], [2.59, 1.05, 8.64], [2.74, 7.07, 9.39]]}}, "density": {"method": "The volume that VASP's r²SCAN+rVV10 gave after the learned potential's quench.", "known_error": "It was 4% from the measured density (root mean square) in 45 oxide glasses and dense films.", "g_per_cm3": 2.75}, "thermal_conductivity": {"method": "Calculated by the harmonic theory of Allen and Feldman, in r²SCAN+rVV10 without spin, by our plane-wave PAW DFT code. That relaxed the cell's atoms again at its volume, to 0.003 eV/Å, and found its force constants by perturbation theory, at 500 eV and Γ. They were interpolated to 4×4×4 wavevectors, with the long-ranged forces of the Born charges. A mode's diffusivity sums its couplings to the others by the heat flux, and we gave that sum's delta function a Gaussian's standard deviation of 1.6 meV, which is four spacings of the lower half of the modes. The modes have Bose–Einstein statistics, and the structure is frozen at every temperature. Anharmonicity, the long free paths of sound waves, any electrons' heat and a film's interfaces are left out.", "known_error": "It usually reads low, and it failed its check on films. For about 55 bulk oxide glasses at room temperature, it gave a median 0.8 of the measured value, and 0.65 to 1.1 for eight in ten. About a quarter of those were measured as diffusivities, which we multiplied by our own heat capacities. For 19 oxide and nitride films the median was 0.8 too, but that range was 0.5 to 1.6, and it predicted the changes between one laboratory's films no better than assuming none. In–Zn and In–Ga–Zn oxides read 0.45 to 0.75, and no oxide of Hf or Zr could be checked. Other temperatures are nearly unchecked, and the cold values can be much lower still, as Si₃N₄'s was at 100 K.", "at_300_k_w_per_m_k": 1.09, "along_x_y_and_z_at_300_k_w_per_m_k": [1.14, 1.02, 1.1], "by_temperature_w_per_m_k": {"100 K": 0.47, "150 K": 0.705, "200 K": 0.873, "250 K": 0.995, "300 K": 1.09, "400 K": 1.21, "500 K": 1.29, "600 K": 1.33}}, "dielectric_response": {"method": "Perturbation theory in r²SCAN+rVV10 by our DFT code, on a shifted 2×2×2 mesh, with the ions' part from the harmonic modes at Γ. One soft mode can dominate that part in a cell.", "known_error": "These weren't themselves checked against measurements. In 356 oxide cells both constants were a median 2% above those of a method in VASP, whose static constant erred by about 25% against measured oxides. That one was 1.6 to 1.8 times too high for five of nine films with much La or Zr, and only 0.4 to 0.6 of the four highest measured constants, those of Nb₂O₅, SrTa₂O₆, LaLuO₃ and a bismuth borate.", "electronic_dielectric_constant": 2.89, "static_dielectric_constant": 6.5, "mean_born_charges_e": {"Mg": 2.06, "N": -2.12, "O": -1.79, "Si": 3.15}}, "run_times": ["r²SCAN+rVV10 relaxation, perturbation theory with a field and Allen–Feldman sums in our DFT code (96 atoms): 317 s on 16 vCPUs (AMD EPYC)."]}